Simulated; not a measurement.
{"formula": "Y2MnGe2", "space_group": "C2/m", "property": "Bader charges", "method": {"name": "r²SCAN, with Bader's analysis of the density", "program": "our DFT code", "known_error": "In our tests on over 100 crystals, our DFT code's and VASP's mean charges of an element differed by 0.01 e in the median, and by about 0.3 e at most, in perchlorates, where our DFT code's match a calculation with all the electrons."}, "notes": ["Sites are numbered by element in the order of the structure's list, and are given only where an element's atoms differ by 0.05 e or more.", "A Bader charge is not an oxidation state: in a salt it's usually smaller, and in an alloy it also counts how the atoms share the space.", "Our own script averages the atoms' charges, and gives any maximum of the density on a bond between two like atoms of a non-metal or metalloid to those atoms.", "Electrons between the atoms, as in an electride, count as an atom's unless the density has a maximum there.", "The remaining notes are on the crystal's structure and ground state.", "r²SCAN can give a metal moments that are too large, or that the real one lacks, and can choose the wrong order."], "structure": {"cell": {"a": 10.973, "b": 4.257, "c": 10.195, "beta": 117.63}, "sites": [["Y", "4i", 0.0054, 0, 0.1762], ["Y", "4i", 0.1852, 0, 0.6058], ["Mn", "4i", 0.2777, 0, 0.1342], ["Ge", "4i", 0.3577, 0, 0.9309], ["Ge", "4i", 0.4824, 0, 0.6171]], "relaxed_in": "r²SCAN", "starting_structure": "a calculated one from the Open Quantum Materials Database"}, "values": {"mean_charges_e": {"Y": 1.55, "Mn": 0.1, "Ge": -1.59}, "charges_of_unlike_sites_e": {"Ge1": -1.47, "Ge2": -1.71}, "mean_basin_volumes_Å3": {"Y": 17.1, "Mn": 17.0, "Ge": 27.1}}, "ground_state": {"method": "r²SCAN", "program": "our DFT code", "energy_above_hull_meV_per_atom": 0, "magnetic_order": "antiferromagnetic"}, "run_times": {"this_property": ["Our DFT code, r²SCAN single point with Bader charges (10 atoms, 480 k-points, spin-polarised): 83 s on 16 vCPUs (AMD EPYC)."]}}